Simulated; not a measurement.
{"formula": "Sr2CaBiN", "space_group": "P4/mmm", "property": "dielectric response", "method": {"name": "r²SCAN perturbation theory for the field, and r²SCAN+rVV10 finite displacements for the vibrations, at 0 K", "program": "dft", "known_error": "In our tests against measurements, in r²SCAN, electronic permittivities of main-group and closed-shell compounds were typically 4% too high (65 crystals), and static ones from 20 to 40 were 16% off (20, mostly measured at room temperature)."}, "notes": ["In our tests on crystals that have gaps under 1.5 eV and no Pb or Bi, the electronic permittivity was up to 40% off.", "The indices and the reflectance, at normal incidence, hold well below the gap and above the vibrations, and the polarisability is by Clausius and Mossotti's relation. A single permittivity is a mean over directions, and the single index and the reflectance follow from the mean electronic permittivity. The principal indices are listed lowest first, and the birefringence is their spread.", "Tensors have x along a and y in the plane of a and b, and a Born tensor is that of the atom at its site's listed position, with a row for each direction of the field.", "The listed frequencies are harmonic, at Γ and transverse, with each degenerate set given once. Stability away from Γ wasn't calculated.", "The remaining notes are on the crystal's structure and ground state.", "The ground state's two gaps alone don't show whether spin–orbit coupling has inverted the bands.", "Without spin–orbit coupling, the gap in r²SCAN+rVV10 of a compound of Pb, Bi or Po can be far wider than the real one, as it is in PbTe and Bi₂Te₃.", "With spin–orbit coupling a gap in r²SCAN+rVV10 is usually too narrow, unless the bands are inverted, so it needn't be nearer the real one than the gap without."], "caution": "Some of these results are doubtful; see the notes after them.", "structure": {"cell": {"a": 5.196, "c": 4.903}, "sites": [["Sr", "2e", 0, 0.5, 0.5], ["Ca", "1a", 0, 0, 0], ["Bi", "1c", 0.5, 0.5, 0], ["N", "1b", 0, 0, 0.5]], "relaxed_in": "r²SCAN+rVV10", "starting_structure": "a calculated one from the Alexandria database"}, "values": {"static_permittivity": 28.3, "electronic_permittivity": 9.88, "ionic_permittivity": 18.4, "refractive_index": 3.14, "principal_refractive_indices": [2.998, 3.213, 3.213], "birefringence": 0.215, "reflectance_below_the_gap": 0.268, "electronic_polarisability_Å3_per_formula_unit": 23.6, "static_permittivity_tensor": [[30.3, 0, 0], [0, 30.3, 0], [0, 0, 24.4]], "electronic_permittivity_tensor": [[10.3, 0, 0], [0, 10.3, 0], [0, 0, 8.99]], "born_charges_e": [{"site": "Sr", "mean": 2.4, "tensor": [[2.64, 0, 0], [0, 2.31, 0], [0, 0, 2.26]]}, {"site": "Ca", "mean": 2.68, "tensor": [[2.72, 0, 0], [0, 2.72, 0], [0, 0, 2.6]]}, {"site": "Bi", "mean": -3.11, "tensor": [[-3.23, 0, 0], [0, -3.23, 0], [0, 0, -2.87]]}, {"site": "N", "mean": -4.37, "tensor": [[-4.43, 0, 0], [0, -4.43, 0], [0, 0, -4.24]]}], "infrared_active_frequencies_cm-1": [72, 91, 104, 180, 208, 238, 277], "permittivity_that_each_adds": [7.76, 1.85, 0.35, 0.08, 0.1, 3.17, 5.12], "other_optical_frequencies_cm-1": [95], "highest_polar_longitudinal_frequency_cm-1": 370}, "ground_state": {"method": "r²SCAN+rVV10", "program": "dft", "energy_above_hull_meV_per_atom": 16, "magnetic_order": "none"}, "notes_on_the_results": {"notes": ["The least direct gap is only 0.37 eV in r²SCAN+rVV10, whose gaps are usually too narrow, and spin–orbit coupling is left out, so the electronic permittivity and the figures that follow from it may be far off.", "Of the 18.4 that the ions add to the mean permittivity, 7.76 comes from the vibration at 72 cm⁻¹ (kinetic energy 46% Bi, 27% Sr and 25% Ca), 5.12 from that at 277 cm⁻¹ (95% N) and 3.17 from that at 238 cm⁻¹ (95% N). The polar vibrations' mean frequency, weighted by what each adds and taken over inverse squares, is 99 cm⁻¹.", "The lowest optical vibration's kinetic energy is 46% Bi, 27% Sr and 25% Ca, and the highest one's 95% N.", "Spin–orbit coupling more than halves the gap in r²SCAN+rVV10, so these values, which leave it out, may be far off.", "The structure's symmetry forbids piezoelectricity."]}, "run_times": {"this_property": ["r²SCAN+rVV10 finite-difference Γ-point phonons with their ground state (5 atoms, 288 k-points): 30 s on 16 vCPUs (AMD EPYC).", "r²SCAN DFPT permittivity and Born charges with their ground state (5 atoms, 288 k-points, 2,048-point k-mesh for the density and further k-points of its own for the field's response): 29 s on 16 vCPUs (AMD EPYC).", "Together these used 16 vCPU-minutes."]}}